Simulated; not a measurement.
{"property": "adsorption energy", "adsorbate": "HCl", "adsorbate_name": "hydrogen chloride", "adsorbate_formula": "HCl", "surface": "bare NiO(100)", "series": ["Adsorption of the hydrides of Si, P, S and Cl on bare NiO(100), changing the element", "Adsorption of the hydrogen halides on bare NiO(100), changing the halogen", "Adsorption of HCl on bare oxides, changing the oxide"], "definition": "The energy of the slab with one adsorbate, less those of the relaxed clean slab and the free adsorbate, so that a negative one means binding. It has no zero-point, thermal or spin–orbit term.", "method": "Plane-wave PAW DFT, with a dipole correction and Gaussian smearing of 0.01 eV, extrapolated to none. r²SCAN+rVV10 relaxed the slabs at a cutoff of 570 eV with the Γ point. rev-vdW-DF2, RPBE-D3 and HSE06-D3 are self-consistent single points on those structures, at 510 eV. D3 is the dftd3 library's, with zero damping for RPBE and Becke–Johnson damping for HSE06. The free adsorbate is in a box, at Γ. The DFT code's cutoffs are the middle of a smooth edge, and its single points have its search for lower electronic states. Its runs with the adsorbate are spin-polarised, with a free moment.", "slab": "The slab was cut from the bulk crystal, with 3 planes, of which the lowest is held. Its (111) planes of Ni have opposed moments, and the lattice is cubic, at that state's relaxed volume. Its back is bare and relaxed. Its cell has 48 Ni and 48 O, and one adsorbate on one side, which is 0.73 per nm².", "search": "The learned potential PET-MAD with D3 and another learned potential proposed poses from 208 starts and 24 further moves. DFT took a few steps in 13 trials, and went on to relax 8. The search was for the whole molecule, and didn't look for its reactions, whose products may lie much lower. Starts were put in contact, so a barrier may lie between the gas and a structure here.", "known_errors": "Against 25 measured energies of small molecules on bare MgO, TiO₂ and ZnO, r²SCAN+rVV10 passed our check. It missed them by 0.12 eV on average (20% of their mean), always binding too strongly, and changes between like cases by 0.08 eV (23%). The other methods' errors in the energies were 9% in rev-vdW-DF2, 17% in RPBE-D3, 24% in HSE06-D3 and 19% in ωB97M-V. None of those adsorbates split or took the slab's atoms, so this case counts as unchecked. In 76 adsorptions of molecules on silicon and, less often, its oxide and nitride, mostly weak ones, the mean differences from our values corrected to CCSD(T) were 8% (0.05 eV) for r²SCAN+rVV10, 10% for rev-vdW-DF2, 12% for ωB97M-V, 15% for RPBE-D3 and 17% for HSE06-D3. In 70 random cases, two searches that were at least as thorough as this one differed by over 0.05 eV in five (by up to 1.2 eV, or about 50%), and in a sixth only one of them found a minimum with the molecule whole. So a lower structure is missed in a few per cent or more. In 25 cases, 1.3 to 2 times the area moved the energy by 0.02 eV on average (1%), and 0.19 at most. In 27 cases on nine crystalline faces, a slab half as thick again moved it by 0.01 eV on average (1%) and 0.08 at most, but on rutile TiO₂(110) the thickness moved it by up to 0.3 eV (12%).", "notes": ["No Hubbard U is applied to Ni."], "outcome": "No start stayed whole when DFT relaxed it, even one that began with no bond to the surface, so there is no value for the whole adsorbate. The rest is for the lowest product of those starts or of the same at other sites, which needn't be the lowest that there is.", "energy_of_that_product_eV": {"r²SCAN+rVV10": -1.26, "rev-vdW-DF2": -1.1, "RPBE-D3": -1.15, "HSE06-D3": -1.31}, "agreement": "The 4 functionals agree on the sign. They span 0.21 eV, or 17% of r²SCAN+rVV10's value.", "in_r²SCAN+rVV10": {"geometry": {"about": "A bond here is a distance within 0.4 Å of the sum of two covalent radii, or 0.3 Å with H.", "binding": "It is split into Cl (bonded to the surface's Ni) and H (bonded to the surface's O). Within the adsorbate 1 Cl–H bond opened.", "bonds_to_the_surface": {"adsorbate H to surface O (which had bonds to 5 Ni)": {"ang": [1.0], "bond_index_ICOBI": [0.67]}, "adsorbate Cl to surface Ni (which had bonds to 5 O)": {"ang": [2.29], "bond_index_ICOBI": [0.34]}}, "hydrogen_bonds_ang": [{"surface O–H···Cl": 2.0}], "height_of_its_lowest_Cl_over_the_outermost_Ni_and_O_ang": 2.39, "largest_move_in_the_slab_but_for_H_ang": {"O": 0.25}, "shortest_distance_to_its_periodic_images_ang": 10.75}, "rVV10's_term_within_the_whole_eV": -0.15, "bader_charges_e": {"net_on_the_adsorbate's_atoms": -0.08, "at_its_closest_bonds_before_and_after": {"adsorbate H": [0.29, 0.6], "surface O (which had bonds to 5 Ni)": [-1.25, -1.29], "adsorbate Cl": [-0.29, -0.68], "surface Ni (which had bonds to 5 O)": [1.25, 1.23]}}, "dipole_of_the_free_adsorbate_debye": 1.12, "shift_of_the_vacuum_level_on_adsorption_eV": 0.75, "moments_muB": {"free_adsorbate": 0.0, "clean_slab": 0.0, "slab_with_the_adsorbate": 0.0, "of_which_on_the_adsorbate_by_hirshfeld": -0.06, "sum_of_the_slab's_atoms'_sizes_clean_and_covered": [77.9, 78.1]}, "structure": {"about": "In Å, from the slab's nearest atom, with z along the outward normal.", "cell_ang": [[11.737, 0.0, 0.0], [0.0, 11.737, 0.0], [0.0, 0.0, 21.0]], "adsorbate": ["Cl 1.35 -1.34 2.18", "H 0.24 -0.24 0.94"], "nearest_atoms_of_the_slab": ["O 0.00 0.00 0.00", "Ni 1.65 -1.64 -0.07", "Ni 1.62 1.42 -0.21", "Ni -1.42 -1.62 -0.22", "Ni -1.44 1.43 -0.20", "O 0.07 -3.05 -0.25", "O 3.05 -0.07 -0.25", "Ni 0.12 -0.12 -2.29", "O 0.10 2.85 -0.20", "O -2.85 -0.10 -0.20", "O 3.07 -3.08 -0.24", "O 1.57 -1.56 -2.23", "O -1.34 -1.54 -2.25", "O 1.56 1.35 -2.25", "O -1.33 1.34 -2.24"]}}, "orbital_levels_from_the_vacuum_eV": {"about": "A thin slab's edges differ from a thick crystal's, and may be those of either face. An empty level within 1.2 eV of the vacuum is left out.", "r²SCAN+rVV10": {"clean_slab_over_the_whole_zone": {"highest_filled": -4.78, "lowest_empty": -2.9}, "free_adsorbate": {"highest_filled": -8.34}, "with_the_adsorbate_on_the_mesh": {"highest_filled": -5.46, "lowest_empty": -3.67, "shares_of_those_on_the_adsorbate": [0.0, 0.0]}}, "HSE06": {"clean_slab_over_the_whole_zone": {"highest_filled": -5.59, "lowest_empty": -2.0}, "free_adsorbate": {"highest_filled": -9.09}, "with_the_adsorbate_on_the_mesh": {"highest_filled": -6.4, "lowest_empty": -2.77, "shares_of_those_on_the_adsorbate": [0.0, 0.02]}}}, "runs_below": "They are those on the slab with its adsorbate, and any that ran out of memory. The references' had like inputs, and are left out with their warnings. The first steps were stopped after six on purpose, which the DFT code can call a failure.", "run_times": ["relaxations with a learned potential, and not DFT (98 atoms): 23 s on one shared H100.", "search for poses with the learned potential PET-MAD-S 1.6.0 and D3 (98 atoms): 770 s on 16 vCPUs (AMD EPYC).", "r²SCAN+rVV10 first steps from several poses in the DFT code, 4 runs (98 atoms): 266 to 611 s each on 8 vCPUs (AMD EPYC, Intel Xeon).", "r²SCAN+rVV10 relaxation, 8 runs (98 atoms): 232 to 699 s each on 8 vCPUs (AMD EPYC, Intel Xeon).", "r²SCAN+rVV10 single point (98 atoms): 619 s on 8 vCPUs (AMD EPYC).", "rev-vdW-DF2 and RPBE single points (98 atoms): 251 s on 8 vCPUs (AMD EPYC).", "HSE06 single point (98 atoms): 27 s on one H200."]}